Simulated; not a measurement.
{"formula": "Ti2AuZn", "space_group": "Pmmm", "property": "magnetic ground state among collinear orders", "method": {"name": "r²SCAN", "program": "dft", "known_error": "On metals with no moment on V to Ni or in an f shell in our tests, it told rightly whether a magnet has a net moment or is an antiferromagnet in 4 of 7, gave moments to 7 of 18 that have no magnetic order, and made weak magnets' moments several times too large. Its competing phases and elements may have used any of our builds. Put on one zero, their energies agreed within 0.13 meV per atom in nine of ten, but about one magnetic run in fifty ended in another state."}, "notes": ["The moments are spins alone, and a site's is that within a sphere whose radius is about 0.4 of its atom's shortest bond.", "The values with spin–orbit coupling rest on a further run, with no atom moved and the spins started along c. All the others leave it out.", "r²SCAN can give a metal moments that are too large, or that the real one lacks, and can choose the wrong order."], "caution": "Some of these results are doubtful; see the notes after them.", "values": {"magnetic_order": "antiferromagnetic", "kind_of_order_is_decided_in_this_method": true, "net_moment_μB_per_formula_unit": 0.0, "site_moments_μB": {"Ti": [0.77, -0.77]}, "with_spin_orbit": {"sizes_of_spin_moments_μB": {"Ti": 0.76}}, "without_it_on_the_same_k_points": {"sizes_of_spin_moments_μB": {"Ti": 0.77}}, "list_of_orders": [{"order": "the ground state's order (spins opposed in none of the Ti–Ti pairs at 2.76 Å, none at 2.89 Å, none at 2.94 Å and all at 3.92 Å)", "energy_meV_per_magnetic_atom": -4.9}, {"order": "parallel spins", "energy_meV_per_magnetic_atom": 0}, {"order": "spins opposed in none of the Ti–Ti pairs at 2.76 Å, none at 2.89 Å, all at 2.94 Å and all at 3.92 Å", "energy_meV_per_magnetic_atom": 10.8}, {"order": "spins opposed in all of the Ti–Ti pairs at 2.76 Å, none at 2.89 Å, none at 2.94 Å and all at 3.92 Å", "energy_meV_per_magnetic_atom": 12.0}]}, "structure": {"cell": {"a": 2.887, "b": 3.923, "c": 5.702}, "sites": [["Ti", "2q", 0, 0, 0.2577], ["Au", "1f", 0.5, 0.5, 0], ["Zn", "1h", 0.5, 0.5, 0.5]], "relaxed_in": "r²SCAN", "starting_structure": "a calculated one from the Alexandria database"}, "ground_state": {"method": "r²SCAN", "program": "dft", "energy_above_hull_meV_per_atom": 27}, "notes_on_the_results": {"notes": ["By their coarse meshes of k-points, the list's energies can be several meV off.", "The crystal's relaxation began in space group P4/mmm with 4 atoms in the primitive cell, and didn't keep that symmetry.", "Spins are parallel out to 2.94 Å, and opposed in all of the Ti–Ti pairs at 3.92 Å and in none at 4.00 Å. The spins form alternating (010) layers, 3.9 Å apart. In the usual tetragonal axes of the undistorted crystal, they are (100) layers.", "This is the lowest state found from 29 collinear starts. The list's distances and energies, per Ti, are from rougher runs with fewer k-points, on one structure close to the final one. With the two compared states relaxed and with the full k-points, this state lies 7.5 meV per Ti below parallel spins. The list leaves out further states, from +17.9 up.", "Parallel spins gain 90 meV per Ti by a distortion that changes the crystal's symmetry, to which an opposed order led, and the comparison allows for that."]}}